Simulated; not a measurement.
{"formula": "Sc2Mg2Cu2AuZn", "space_group": "P-4m2", "property": "relaxed structure and formation energy", "method": {"name": "r²SCAN", "program": "dft", "known_error": "On alloys and other crystals with few anions or none in our tests, it missed measured formation enthalpies by 0.05 eV per atom and volumes by 1.5% on average. Its competing phases and elements may have used any of our builds. Put on one zero, their energies agreed within 0.13 meV per atom in nine of ten, but about one magnetic run in fifty ended in another state."}, "notes": ["A learned potential took the relaxation's first steps, and DFT finished it. No distortion of lower symmetry was looked for, except any that an order of spins or orbitals brings, so the crystal may be unstable against one.", "The values with spin–orbit coupling rest on a further run, with no atom moved. All the others leave it out.", "The hull is built from a list of measured and predicted phases of these elements, in the same method. Most of those were relaxed by a learned potential and then loosely by DFT, which in a few left the potential's cell as it was.", "In our tests the cohesive energies of 22 transition metals missed by 0.4 eV per atom on average, and a compound carries its elements' errors in proportion.", "The states at the Fermi level are averaged over about 0.1 eV.", "A label such as Cu1 counts that element's sites, in the structure's order.", "The formation energy is relative to hcp Sc (ferromagnetic in r²SCAN, unlike the real metal; the moments lower that metal by about 40 meV per Sc atom), hcp Mg, fcc Cu, fcc Au and hcp Zn.", "Our list of phases has no other structure of this formula, so none was compared."], "structure": {"cell": {"a": 4.575, "c": 6.485}, "sites": [["Sc", "2g", 0, 0.5, 0.2514], ["Mg", "2g", 0, 0.5, 0.7481], ["Cu", "1a", 0, 0, 0], ["Cu", "1c", 0.5, 0.5, 0.5], ["Au", "1b", 0.5, 0.5, 0], ["Zn", "1d", 0, 0, 0.5]], "relaxed_in": "r²SCAN", "before_relaxation": {"source": "a calculated one from the Open Quantum Materials Database", "space_group": "P-4m2", "cell": {"a": 4.601, "c": 6.508}, "sites": [["Sc", "2g", 0, 0.5, 0.2506], ["Mg", "2g", 0, 0.5, 0.7495], ["Cu", "1a", 0, 0, 0], ["Cu", "1c", 0.5, 0.5, 0.5], ["Au", "1b", 0.5, 0.5, 0], ["Zn", "1d", 0, 0, 0.5]]}}, "values": {"formation_energy_eV_per_atom": -0.381, "energy_above_hull_meV_per_atom": 37, "cohesive_energy_eV_per_atom": 3.4, "band_gap_eV": 0.0, "states_at_fermi_level_per_eV_per_atom": 0.54, "unenhanced_sommerfeld_coefficient_mJ_per_K2_per_mol_of_atoms": 1.28, "density_g_per_cm3": 6.46, "volume_Å3_per_atom": 16.97, "magnetic_order": "none", "formation_energy_with_spin_orbit_eV_per_atom": -0.391, "band_gap_with_spin_orbit_eV": 0.0, "states_at_fermi_level_with_spin_orbit_per_eV_per_atom": 0.54, "dimensions_of_bonding": 3, "is_polar": false, "nearest_neighbours_Å": {"Mg–Cu": 2.8, "Mg–Zn": 2.8, "Sc–Cu": 2.8, "Sc–Au": 2.81}, "neighbours": {"Sc": "4 Cu (2 at 2.80 and 2 at 2.81 Å), 2 Zn at 2.80 Å, 2 Au at 2.81 Å and 6 Mg (1 at 3.22, 4 at 3.24 and 1 at 3.26 Å)", "Mg": "4 Cu (2 at 2.80 and 2 at 2.81 Å), 2 Zn at 2.80 Å, 2 Au at 2.81 Å and 6 Sc (1 at 3.22, 4 at 3.24 and 1 at 3.26 Å)", "Cu1": "4 Sc at 2.81 Å, 4 Mg at 2.81 Å, 4 Au at 3.24 Å and 2 Zn at 3.24 Å", "Cu2": "4 Mg at 2.80 Å, 4 Sc at 2.80 Å, 4 Zn at 3.24 Å and 2 Au at 3.24 Å", "Au": "4 Sc at 2.81 Å, 4 Mg at 2.81 Å and 6 Cu at 3.24 Å", "Zn": "4 Mg at 2.80 Å, 4 Sc at 2.80 Å and 6 Cu at 3.24 Å"}, "lowest_mixture_of_other_formulas": [{"formula": "ScMgAu", "space_group": "Pnma", "share_of_atoms": 0.375, "formation_energy_eV_per_atom": -0.667, "structure_is_from": "OQMD"}, {"formula": "ScMgCu4", "space_group": "F-43m", "share_of_atoms": 0.375, "formation_energy_eV_per_atom": -0.226, "structure_is_by_analogy": true}, {"formula": "ScMgZn2", "space_group": "Fm-3m", "share_of_atoms": 0.25, "formation_energy_eV_per_atom": -0.33, "structure_is_from": "the Materials Project"}], "energy_above_that_mixture_meV_per_atom": 37}, "notes_on_the_results": {"notes": ["No lower state came from starting with parallel or opposed spins."]}, "run_times": {"relaxation_and_ground_state": ["The learned potential PET-MAD, first guess at the structure, which DFT may not use (8 atoms): 13 s on 4 vCPUs (AMD EPYC).", "r²SCAN single point, 9 runs: from 11 s (8 atoms, 64 k-points, spin-polarised) to 43 s (16 atoms, 128 k-points, spin-polarised, light settings) on 4 vCPUs (AMD EPYC), summing to 3.2 min.", "r²SCAN single point, 2 runs (16 atoms, 128 k-points, spin-polarised, light settings): 14 to 16 s each on 16 vCPUs (AMD EPYC).", "r²SCAN relaxation (8 atoms, 256 k-points, 5 steps): 21 s on 4 vCPUs (AMD EPYC).", "r²SCAN single point with band energies (8 atoms, 360 k-points, bands at 157 k-points): 30 s on 4 vCPUs (AMD EPYC).", "r²SCAN single point with density of states (8 atoms, 245 k-points, 1,960-point k-mesh for the density of states): 22 s on 4 vCPUs (AMD EPYC).", "r²SCAN+SOC single point with density of states (8 atoms, 245 k-points, 1,960-point k-mesh for the density of states): 32 s on 16 vCPUs (AMD EPYC).", "Together these used 35 vCPU-minutes."]}}